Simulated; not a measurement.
{"formula": "Sr2PdPt4As3", "space_group": "P-4m2", "property": "Bader charges", "method": {"name": "r²SCAN, with Bader's analysis of the density", "program": "our DFT code", "known_error": "In our tests on over 100 crystals, our DFT code's and VASP's mean charges of an element differed by 0.01 e in the median, and by about 0.3 e at most, in perchlorates, where our DFT code's match a calculation with all the electrons."}, "notes": ["Sites are numbered by element in the order of the structure's list, and are given only where an element's atoms differ by 0.05 e or more.", "A Bader charge is not an oxidation state: in a salt it's usually smaller, and in an alloy it also counts how the atoms share the space.", "Our own script averages the atoms' charges, and gives any maximum of the density on a bond between two like atoms of a non-metal or metalloid to those atoms.", "Electrons between the atoms, as in an electride, count as an atom's unless the density has a maximum there.", "The values leave out spin–orbit coupling."], "values": {"mean_charges_e": {"Sr": 1.45, "Pd": -0.22, "Pt": -0.66, "As": -0.01}, "charges_of_unlike_sites_e": {"Pt1": -0.57, "Pt2": -0.57, "Pt3": -0.75, "As1": -0.15, "As2": 0.05}, "mean_basin_volumes_Å3": {"Sr": 17.6, "Pd": 18.4, "Pt": 22.6, "As": 18.2}}, "structure": {"cell": {"a": 4.45, "c": 10.038}, "sites": [["Sr", "2g", 0, 0.5, 0.2428], ["Pd", "1a", 0, 0, 0], ["Pt", "1c", 0.5, 0.5, 0.5], ["Pt", "1d", 0, 0, 0.5], ["Pt", "2g", 0, 0.5, 0.8651], ["As", "1b", 0.5, 0.5, 0], ["As", "2g", 0, 0.5, 0.6257]], "relaxed_in": "r²SCAN", "starting_structure": "a calculated one from the Alexandria database"}, "ground_state": {"method": "r²SCAN", "program": "our DFT code", "energy_above_hull_meV_per_atom": 103, "magnetic_order": "none"}, "run_times": {"this_property": ["Our DFT code, r²SCAN single point with Bader charges (10 atoms, 432 k-points): 78 s on 4 vCPUs (Intel Xeon)."]}}